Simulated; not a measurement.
{"series": "Added Cl atoms in amorphous In–Ga–Zn oxide (In:Ga:Zn = 3:2:1)", "what_changes": "the site", "about": "These values are gathered from the members' own records, and the series may have further members that aren't given here. A pair of members is compared in the methods that have both. The methods disagree on it if two put it in opposite orders, each by more than any stated margin, and it's otherwise too close to tell if one is within that margin. Signs are counted likewise. A percentage is null where the mean size is within the margin. Agreement between methods doesn't show that they're right.", "quantities": [{"quantity": "the formation energy at charge −1, in eV", "methods_and_checks": ["Plane-wave PAW DFT in our DFT code, in periodic amorphous cells of about 72 metal atoms that a learned potential quenched and r²SCAN relaxed. r²SCAN found the structures, and the hybrids are single points there. DD-PBE0 has 1/ε∞ of exact exchange, and HISS is a double range-separated hybrid. Each site is an O that was chosen at random, apart from its cell's others. \"HSE06, relaxed\" is no single point, but has each structure converged again in HSE06. At each charge DFT relaxed starting structures about the site. Where a first round of those gave a form of the wanted sort, with an even number of electrons, a learned potential proposed more. The lowest form of that sort was taken, which needn't be the lowest in the cell. Where hops were searched, it then settled, step by step, into any lower minimum that it reaches with its charge kept, either over less than 0.2 eV or, if that minimum is no hop away, by a way no higher than its lowest hop. The film wasn't annealed about it. Only the ion Cl⁻ was searched, between the film's atoms or in the place of an O that it pushes out. The first starts lay within about 3.5 Å of the chosen O, and were followed wherever they relaxed to. A formation energy has the Fermi level at the same method's conduction edge, counts Cl from ½Cl₂ at rest, and has Kumagai and Oba's correction for a charge's images. A site that has no such form, as one that traps nothing, has no value. At 30 sites of ten such defects in three compositions, r²SCAN's search was repeated with up to twice the starts and other random shakes. Of their 55 forms, 51 kept their energy within 0.05 eV. The other four differed by 0.3 to 0.5 eV (20 to 35% of r²SCAN's mean gap), two each way, so a search can miss a lower form. In cells four times as large, relaxed again in r²SCAN at the lower cutoff and with no new search, 55 formation energies moved by 0.13 eV, and 39 levels by 0.12 (root mean squares; both about 9% of that gap). Those of charged added O, of two holes and of two trapped electrons moved by up to 0.5. At the same structures, 16 r²SCAN levels differed in VASP by 0.04 eV, and 47 formation energies by 0.08 (root mean squares; 3 and 6% of that gap). No energy or level of this defect in an amorphous film was compared with a measurement, so those and their trends with composition are unchecked. In crystals, the enthalpies of making ZnCl₂, GaCl₃ and InCl₃ from their metals' oxides and Cl₂, with O₂ given off, were compared with measured ones, at 298 K and with r²SCAN's harmonic modes. HSE06's were 0.06 eV off for each Cl (a root mean square; 25% of these small enthalpies), within our bar of 0.2 eV, r²SCAN's 28%, DD-PBE0's 24% and HISS's 9%. HSE06's changes between metals were off by 12% of the measured changes, within our bar of 50%. None has dispersion, which would lower these open crystals, so errors may cancel there. HSE06's gap of amorphous InGaZnO₄ is 21% under measured ones, and DD-PBE0's and HISS's are 8 to 9% over."], "members": [{"member": "cell 1, site 157", "note": "Its own metals are InGaZn.", "r²SCAN": -0.81, "HSE06": -0.71, "DD-PBE0": -1.13, "HISS": -1.31, "HSE06, relaxed": -0.75}, {"member": "cell 2, site 82", "note": "Its own metals are In2Zn.", "r²SCAN": -0.79, "HSE06": -0.61, "DD-PBE0": -1.01, "HISS": -1.14, "HSE06, relaxed": -0.65}, {"member": "cell 3, site 141", "note": "Its own metals are In2. A form of it settled lower while its hops were searched.", "r²SCAN": -0.63, "HSE06": -0.44, "DD-PBE0": -0.85, "HISS": -1.04, "HSE06, relaxed": -0.5}, {"member": "cell 4, site 122", "note": "Its own metals are InGa.", "r²SCAN": -1.13, "HSE06": -1.08, "DD-PBE0": -1.5, "HISS": -1.76, "HSE06, relaxed": -1.14}, {"member": "cell 5, site 73", "note": "Its own metals are GaZn.", "r²SCAN": 0.06, "HSE06": 0.22, "DD-PBE0": -0.18, "HISS": -0.32, "HSE06, relaxed": 0.18}, {"member": "cell 6, site 150", "note": "Its own metals are In3. A form of it settled lower while its hops were searched.", "r²SCAN": -0.62, "HSE06": -0.49, "DD-PBE0": -0.89, "HISS": -1.0, "HSE06, relaxed": -0.54}, {"member": "cell 7, site 80", "note": "Its own metals are In2Ga.", "r²SCAN": -0.32, "HSE06": -0.19, "DD-PBE0": -0.6, "HISS": -0.79, "HSE06, relaxed": -0.24}, {"member": "cell 8, site 126", "note": "Its own metals are In2. A form of it settled lower while its hops were searched.", "r²SCAN": -1.08, "HSE06": -0.97, "DD-PBE0": -1.39, "HISS": -1.58, "HSE06, relaxed": -1.04}], "agreement": {"margin": 0.05, "all methods": {"on_each_member's_sign": {"agree": 7, "disagree": 1}, "on_each_pair's_order": {"agree": 25, "disagree": 0, "too_close_to_tell": 3}}, "HSE06 against r²SCAN": {"on_each_member's_sign": {"agree": 8, "disagree": 0}, "on_each_pair's_order": {"agree": 25, "disagree": 0, "too_close_to_tell": 3}, "mean_difference": 0.131, "mean_absolute_difference_as_percent_of_the_mean_size": 19.3, "mean_absolute_difference_in_changes_between_members_as_percent_of_their_mean_size": 11.9}, "DD-PBE0 against r²SCAN": {"on_each_member's_sign": {"agree": 7, "disagree": 1}, "on_each_pair's_order": {"agree": 25, "disagree": 0, "too_close_to_tell": 3}, "mean_difference": -0.279, "mean_absolute_difference_as_percent_of_the_mean_size": 41.0, "mean_absolute_difference_in_changes_between_members_as_percent_of_their_mean_size": 13.8}, "HISS against r²SCAN": {"on_each_member's_sign": {"agree": 7, "disagree": 1}, "on_each_pair's_order": {"agree": 25, "disagree": 0, "too_close_to_tell": 3}, "mean_difference": -0.453, "mean_absolute_difference_as_percent_of_the_mean_size": 66.5, "mean_absolute_difference_in_changes_between_members_as_percent_of_their_mean_size": 23.2}, "HSE06, relaxed against r²SCAN": {"on_each_member's_sign": {"agree": 8, "disagree": 0}, "on_each_pair's_order": {"agree": 25, "disagree": 0, "too_close_to_tell": 3}, "mean_difference": 0.08, "mean_absolute_difference_as_percent_of_the_mean_size": 12.1, "mean_absolute_difference_in_changes_between_members_as_percent_of_their_mean_size": 13.1}}}, {"quantity": "the barrier of the lowest hop found at charge −1 (Cl moves to another place), in eV", "methods_and_checks": ["Plane-wave PAW DFT in our DFT code, in periodic amorphous cells of about 72 metal atoms that a learned potential quenched and r²SCAN relaxed. r²SCAN found the structures, and the hybrids are single points there. DD-PBE0 has 1/ε∞ of exact exchange, and HISS is a double range-separated hybrid. Each site is an O that was chosen at random, apart from its cell's others. \"HSE06, relaxed\" is no single point, but has each structure converged again in HSE06. At each charge DFT relaxed starting structures about the site. Where a first round of those gave a form of the wanted sort, with an even number of electrons, a learned potential proposed more. The lowest form of that sort was taken, which needn't be the lowest in the cell. Where hops were searched, it then settled, step by step, into any lower minimum that it reaches with its charge kept, either over less than 0.2 eV or, if that minimum is no hop away, by a way no higher than its lowest hop. The film wasn't annealed about it. Only the ion Cl⁻ was searched, between the film's atoms or in the place of an O that it pushes out. The first starts lay within about 3.5 Å of the chosen O, and were followed wherever they relaxed to. A hop moves the defect by over 1.5 Å, or changes which anions are bonded to each other. It keeps its charge all the way, and in r²SCAN has a barrier back of at least 0.15 eV. Ways on which the charge leaves for a band weren't aimed at, and don't count. A move of under 2.5 Å counts only if the ion both loses a metal and gains one. Changing places with an O was hardly searched. A hop may only cross the void that it's in, and leaving that can take several times as much, so the lowest doesn't show how mobile it is. A hop's barrier is r²SCAN's highest saddle over the start, with no zero-point energy or correction for images. Where it has several, those within 0.1 eV of that one were tested too, and some lower ones, as where its prefactor is large. Its rate adds the waiting time over any of them that lengthens the wait by a quarter or more in some method. An untested one may still be the slowest. A rate is along that one way, and counts no time in any minimum but the start. A hop's end may fall further. A single hop may be undone, so these aren't the activation energies of diffusion. A hop is a site's lowest of its sort in r²SCAN, even where the defect would sooner ionise. A site has no value where none of that sort was converged, and may have none where its search suggests a lower one, so those that have one needn't be typical. Nor has it one in a method in which the hop is shallow, with a filled level at its start or a counted saddle over the conduction edge or within 0.3 eV of it. Of a site's hops that end with the same sort of bonds among anions, only the lowest counts, and none does where a lower way was left unjoined. At 14 sites of seven such defects in two compositions, r²SCAN's search was repeated with about twice the starts and paths. Two, of F and Cl in an O's place, found lower starts and hadn't ended. Of the others' 14 lowest barriers, eight stayed within 0.05 eV, and six fell, by 3 to 23%, so a lower hop is often missed. Converged again in cells four times as large, in r²SCAN at the lower cutoff, 13 barriers moved by 0.06 eV (root mean square; 4% of their mean), and one of them by about 20%. Another, which moves 26 atoms, didn't converge there. At the same structures, 94 r²SCAN barriers, none of them O₂'s, differed in VASP by 0.05 eV (root mean square; 4% of their mean), and the oxide ion's by 9%. Against the RPA at the same structures, 131 barriers of F, Cl, N₂ and the oxide ion differed by 8% in r²SCAN, 4% in HSE06, 5% in DD-PBE0 and 14% in HISS (root mean squares, over their mean of 1.3 eV). These defects' prefactors weren't tested, and nor was the harmonic approximation. We know of no measured barrier or rate that is surely this defect's, so these values are unchecked."], "members": [{"member": "cell 1, site 157", "note": "Its own metals are InGaZn.", "r²SCAN": 2.04, "HSE06": 2.19, "DD-PBE0": 2.21, "HISS": 2.41, "HSE06, relaxed": 2.18}, {"member": "cell 2, site 82", "note": "Its own metals are InZn.", "r²SCAN": 0.53, "HSE06": 0.71, "DD-PBE0": 0.75, "HISS": 1.01, "HSE06, relaxed": 0.68}, {"member": "cell 3, site 141", "note": "Its own metals are In2. It starts from a lower form than the first search's, into which it settled.", "r²SCAN": 1.2, "HSE06": 1.1, "DD-PBE0": 1.1, "HISS": 1.08, "HSE06, relaxed": 1.12}, {"member": "cell 4, site 122", "note": "Its own metals are InGa.", "r²SCAN": 1.68, "HSE06": 1.75, "DD-PBE0": 1.76, "HISS": 1.86, "HSE06, relaxed": 1.77}, {"member": "cell 5, site 73", "note": "Its own metals are Ga2Zn.", "r²SCAN": 1.03, "HSE06": 1.08, "DD-PBE0": 1.09, "HISS": 1.2, "HSE06, relaxed": 1.08}, {"member": "cell 6, site 150", "note": "Its own metals are In3.", "r²SCAN": 1.5, "HSE06": 1.39, "DD-PBE0": 1.37, "HISS": 1.27, "HSE06, relaxed": 1.39}, {"member": "cell 7, site 80", "note": "Its own metals are In2Ga.", "r²SCAN": 0.46, "HSE06": 0.42, "DD-PBE0": 0.42, "HISS": 0.41, "HSE06, relaxed": 0.45}, {"member": "cell 8, site 126", "note": "Its own metals are In2. It starts from a lower form than the first search's, into which it settled.", "r²SCAN": 1.77, "HSE06": 1.87, "DD-PBE0": 1.89, "HISS": 2.06, "HSE06, relaxed": 1.89}], "agreement": {"margin": 0.05, "all methods": {"on_each_member's_sign": {"agree": 8, "disagree": 0}, "on_each_pair's_order": {"agree": 27, "disagree": 1}}, "HSE06 against r²SCAN": {"on_each_member's_sign": {"agree": 8, "disagree": 0}, "on_each_pair's_order": {"agree": 27, "disagree": 0, "too_close_to_tell": 1}, "mean_difference": 0.0375, "mean_absolute_difference_as_percent_of_the_mean_size": 7.8, "mean_absolute_difference_in_changes_between_members_as_percent_of_their_mean_size": 19.1}, "DD-PBE0 against r²SCAN": {"on_each_member's_sign": {"agree": 8, "disagree": 0}, "on_each_pair's_order": {"agree": 27, "disagree": 0, "too_close_to_tell": 1}, "mean_difference": 0.0475, "mean_absolute_difference_as_percent_of_the_mean_size": 9.0, "mean_absolute_difference_in_changes_between_members_as_percent_of_their_mean_size": 22.0}, "HISS against r²SCAN": {"on_each_member's_sign": {"agree": 8, "disagree": 0}, "on_each_pair's_order": {"agree": 27, "disagree": 1}, "mean_difference": 0.136, "mean_absolute_difference_as_percent_of_the_mean_size": 18.5, "mean_absolute_difference_in_changes_between_members_as_percent_of_their_mean_size": 43.3}, "HSE06, relaxed against r²SCAN": {"on_each_member's_sign": {"agree": 8, "disagree": 0}, "on_each_pair's_order": {"agree": 27, "disagree": 0, "too_close_to_tell": 1}, "mean_difference": 0.0438, "mean_absolute_difference_as_percent_of_the_mean_size": 7.3, "mean_absolute_difference_in_changes_between_members_as_percent_of_their_mean_size": 17.2}}}]}